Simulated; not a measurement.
{"material": "amorphous Zr₅₄Y₄₆ oxynitride with 5% N", "nominal_atomic_percent": {"N": 3.17, "O": 60.16, "Y": 16.87, "Zr": 19.8}, "how_its_cells_were_made": "The learned potential PET-MAD-S 1.6 cooled 6 melts of about 101 atoms (starting temperature 3900 to 4400 K) at 90 to 820 K/ps, with its pressure corrected to DFT's, to 45% of their starting temperature, and then to 300 K in a few ps. VASP, in r²SCAN+rVV10 without spin, then relaxed each glass's atoms and volume at 0 K. Springs kept the hot anions from pairing. So fast a quench leaves more disorder than a real glass has, and the composition may really crystallise or unmix.", "cell": "Number 4 of 6. One cell's values scatter about the glass's.", "atoms_in_the_cell": {"N": 3, "O": 61, "Y": 17, "Zr": 20}, "structure": {"method": "A learned potential's quench, last relaxed in r²SCAN+rVV10 by our DFT code.", "cubic_cell_side_angstrom": 11.029, "positions_angstrom": {"N": [[7.14, 5.75, 9.2], [8.71, 3.81, 6.01], [1.97, 8.47, 2.35]], "O": [[9.67, 6.83, 6.56], [5.06, 8.7, 9.15], [5.1, 1.33, 9.0], [3.0, 1.83, 6.47], [7.37, 0.1, 3.26], [2.12, 2.15, 9.08], [9.51, 2.71, 0.52], [9.87, 10.99, 2.78], [7.19, 5.31, 3.56], [2.21, 5.65, 3.44], [4.66, 9.37, 2.48], [1.5, 11.03, 3.47], [8.2, 0.39, 8.45], [2.52, 8.67, 10.36], [0.92, 10.32, 6.36], [8.17, 8.54, 10.01], [3.81, 7.01, 7.09], [7.28, 8.59, 7.56], [8.44, 2.91, 2.97], [8.43, 5.24, 1.09], [5.72, 2.61, 3.47], [1.28, 7.83, 8.1], [10.79, 0.78, 8.93], [3.72, 3.36, 0.26], [9.75, 6.3, 9.77], [1.46, 4.76, 9.58], [6.48, 10.45, 5.98], [10.25, 5.54, 4.0], [5.39, 7.42, 0.57], [10.04, 3.58, 8.96], [3.01, 3.11, 3.29], [10.1, 8.32, 2.65], [9.58, 9.51, 5.23], [0.17, 2.48, 3.69], [9.78, 9.15, 7.96], [5.52, 10.71, 0.2], [7.6, 3.01, 8.65], [10.69, 8.96, 10.87], [6.66, 3.74, 11.0], [7.52, 8.51, 1.72], [1.1, 0.89, 0.66], [1.41, 7.73, 5.05], [4.56, 4.51, 8.65], [7.33, 7.97, 4.43], [3.58, 0.96, 1.65], [5.08, 5.11, 1.93], [3.88, 9.5, 6.41], [0.09, 6.19, 1.3], [4.25, 4.5, 5.7], [6.96, 6.19, 6.5], [4.41, 7.41, 4.39], [2.94, 10.73, 8.53], [2.97, 6.25, 0.5], [1.61, 5.02, 6.33], [5.81, 2.32, 6.2], [6.69, 1.69, 1.34], [1.15, 3.54, 1.39], [0.18, 2.13, 6.6], [8.49, 0.05, 0.08], [4.32, 0.5, 4.3], [8.94, 0.97, 5.96]], "Y": [[0.5, 2.8, 10.37], [5.17, 5.31, 10.5], [9.2, 7.36, 0.72], [0.97, 6.71, 10.15], [6.24, 4.31, 7.38], [3.11, 9.53, 4.21], [2.66, 3.99, 7.98], [7.46, 2.05, 4.81], [5.71, 8.1, 6.16], [4.79, 0.43, 7.04], [3.53, 1.09, 10.45], [6.86, 1.5, 10.1], [0.48, 9.95, 1.62], [0.05, 3.94, 5.37], [5.98, 7.1, 2.83], [10.83, 0.48, 4.82], [10.16, 4.21, 2.15]], "Zr": [[8.46, 4.49, 10.09], [9.26, 2.27, 7.67], [8.39, 5.7, 5.16], [8.38, 7.1, 8.29], [8.44, 9.32, 3.42], [1.47, 0.82, 7.65], [8.24, 10.18, 6.77], [0.1, 8.32, 6.55], [9.67, 10.23, 9.68], [5.31, 0.35, 2.43], [3.01, 4.53, 1.67], [3.06, 6.13, 5.39], [0.73, 7.0, 3.11], [3.42, 8.19, 0.98], [6.7, 3.83, 2.06], [4.18, 2.62, 4.87], [8.65, 1.22, 1.74], [3.22, 8.67, 8.27], [6.32, 8.97, 10.7], [1.77, 1.74, 2.42]]}}, "density": {"method": "The volume that VASP's r²SCAN+rVV10 gave after the learned potential's quench.", "known_error": "It was 4% from the measured density (root mean square) in 45 oxide glasses and dense films.", "g_per_cm3": 5.39}, "thermal_conductivity": {"method": "Calculated by the harmonic theory of Allen and Feldman, in r²SCAN+rVV10 without spin, by our plane-wave PAW DFT code. That relaxed the cell's atoms again at its volume, to 0.003 eV/Å, and found its force constants by perturbation theory, at 500 eV and Γ. They were interpolated to 4×4×4 wavevectors, with the long-ranged forces of the Born charges. A mode's diffusivity sums its couplings to the others by the heat flux, and we gave that sum's delta function a Gaussian's standard deviation of 1.1 meV, which is four spacings of the lower half of the modes. The modes have Bose–Einstein statistics, and the structure is frozen at every temperature. Anharmonicity, the long free paths of sound waves, any electrons' heat and a film's interfaces are left out.", "known_error": "It usually reads low, and it failed its check on films. For about 55 bulk oxide glasses at room temperature, it gave a median 0.8 of the measured value, and 0.65 to 1.1 for eight in ten. About a quarter of those were measured as diffusivities, which we multiplied by our own heat capacities. For 19 oxide and nitride films the median was 0.8 too, but that range was 0.5 to 1.6, and it predicted the changes between one laboratory's films no better than assuming none. In–Zn and In–Ga–Zn oxides read 0.45 to 0.75, and no oxide of Hf or Zr could be checked. Other temperatures are nearly unchecked, and the cold values can be much lower still, as Si₃N₄'s was at 100 K.", "at_300_k_w_per_m_k": 0.962, "along_x_y_and_z_at_300_k_w_per_m_k": [0.934, 0.945, 1.01], "by_temperature_w_per_m_k": {"100 K": 0.488, "150 K": 0.683, "200 K": 0.814, "250 K": 0.902, "300 K": 0.962, "400 K": 1.03, "500 K": 1.07, "600 K": 1.09}}, "dielectric_response": {"method": "Perturbation theory in r²SCAN+rVV10 by our DFT code, on a shifted 2×2×2 mesh, with the ions' part from the harmonic modes at Γ. One soft mode can dominate that part in a cell.", "known_error": "These weren't themselves checked against measurements. In 356 oxide cells both constants were a median 2% above those of a method in VASP, whose static constant erred by about 25% against measured oxides. That one was 1.6 to 1.8 times too high for five of nine films with much La or Zr, and only 0.4 to 0.6 of the four highest measured constants, those of Nb₂O₅, SrTa₂O₆, LaLuO₃ and a bismuth borate.", "electronic_dielectric_constant": 4.48, "static_dielectric_constant": 23.1, "mean_born_charges_e": {"N": -3.1, "O": -2.58, "Y": 3.81, "Zr": 5.1}}, "notes_on_the_results": {"remarks": ["3 of the 6 melts showed Bragg peaks at first, and ended amorphous only when cooled again, faster."]}, "run_times": ["r²SCAN+rVV10 relaxation, perturbation theory with a field and Allen–Feldman sums in our DFT code (101 atoms): 411 s on 16 vCPUs (AMD EPYC)."]}